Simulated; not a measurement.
{"formula": "NiPd4", "space_group": "I4/mmm", "property": "phonon-limited electrical resistivity", "method": {"name": "An attempt at harmonic phonons and their coupling to each spin's electrons by linear response in PBEsol, without spin–orbit coupling, and then at the Boltzmann equation with the spins held as they came out, whose result our own script scales to the converged plasma energies", "program": "dft"}, "notes": ["Ni and Pd are ordered here on sites with like surroundings, over which a real sample may mix them at random. The resistivity is the ordered model's. Scattering by disorder is left out, and can far outweigh the phonons', so the disordered alloy's may be many times higher.", "Magnons and disorder of the spins are left out. They add to the resistivity and mix the two spins' currents, the more so the nearer the ordering temperature is, which isn't calculated here.", "These numbers are for spins that are held in order, which can itself make directions differ. If the real crystal orders only below 300 K, or not at all, then at 300 K its current isn't polarised, and any disordered moments may scatter more than the phonons do.", "It's in PBEsol since we don't run r²SCAN's linear response on magnets.", "The remaining notes are on the crystal's structure and ground state.", "r²SCAN can give a metal moments that are too large, or that the real one lacks, and can choose the wrong order."], "caution": "Some of these results are doubtful; see the notes after them.", "structure": {"cell": {"a": 2.746, "c": 18.782}, "sites": [["Ni", "2a", 0, 0, 0], ["Pd", "4e", 0, 0, 0.1968], ["Pd", "4e", 0, 0, 0.4103]], "relaxed_in": "r²SCAN", "starting_structure": "a calculated one from the Alexandria database"}, "values": {"resistivity_300K_microohm_cm": null}, "ground_state": {"method": "r²SCAN", "program": "dft", "energy_above_hull_meV_per_atom": 2, "magnetic_order": "ferromagnetic"}, "notes_on_the_results": {"notes": ["No value is given. Its moments change by 22% with the smearing and k-points of the linear response, so they are too fragile for it.", "Its Fermi surface has features that are too fine for the mesh. The run's numbers follow all the same. They may be far off.", "The DFT code relaxed the crystal again in PBEsol, starting from the ground state's magnetic order, where its volume is 2.5% smaller. The moments within its atoms' spheres are 12% below the ground state's, and its net moment is 1.96 μB per formula unit, against the ground state's 2.16. Linear response gave its harmonic phonons and their coupling to each spin's electrons, on a mesh that stands for a supercell 13 Å wide.", "With the spins held as they came out, the Boltzmann equation gives a perfect crystal 6.87 μΩ cm from phonons at 300 K, as the inverse of its mean conductivity. It is 6.48 in the plane of a and b, and 7.81 along c. The mean free path, weighted by the current, comes out at 20.4 nm, far over the 6.27 that λ_tr and the carriers' speeds give, so it isn't among the values. A few carriers with next to nowhere to scatter to probably swamp its mean, and may make the resistivity too low.", "Carriers, in PBEsol: those of the majority spin have a plasma energy of 4.52 eV and 0.56 states per eV per atom, with λ = 0.18 and λ_tr = 0.24. Those of the minority have a plasma energy of 4.11 eV and 1.10 states per eV per atom, with λ = 0.38 and λ_tr = 0.42. λ_tr counts each collision by how much it turns the current.", "By Ziman's formula, each spin's conductivity goes as its plasma energy squared over λ_tr. If only phonons scatter, and no collision flips a spin, the current's spin polarisation is then +36%.", "By Drude's formula, the resistivity is scaled from the plasma energies on the Fermi surface's mesh to the converged ones. On half as many points along each axis of that mesh, it differs by up to 5%. For a spin that carries much of the current, the density of states on the mesh for the Fermi surface is 15% above the converged one, so λ is probably about as much too high. The phonons' own mesh wasn't refined. The phonons were calculated directly at none of the wavevectors that would double the primitive cell, so an instability there could be missed."], "on_the_method": {"known_error": "It leaves out magnons and disorder of the spins, and in our tests it gave 0.24 to 0.79 times the measured resistivities of seven magnets that are ordered at 300 K, and Fe's current a polarisation of 21%, against 77% measured in a film (arXiv:2412.20531). Those runs had passed the checks that this one failed."}}, "run_times": {"this_property": ["PBEsol single point, 2 runs (5 atoms, spin-polarised): 7 s (144 k-points) and 21 s (1,323 k-points) on 4 vCPUs (Intel Xeon).", "PBEsol relaxation (5 atoms, 512 k-points, spin-polarised, 6 steps): 19 s on 4 vCPUs (Intel Xeon).", "PBEsol DFPT electron–phonon coupling with its ground state and Boltzmann resistivity (5 atoms, 200 k-points, 25-point q-mesh, 5,400-point fine k- and q-mesh, spin-polarised): 25 min on 60 vCPUs (Intel Xeon).", "Together these used 25 vCPU-hours."]}}